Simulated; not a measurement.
{"formula": "CaLaCoNbO6", "space_group": "Pc", "property": "phonon spectrum", "method": {"name": "harmonic phonons by finite displacements in r²SCAN+U", "program": "The DFT code for the forces and phonopy 4.13 for the interpolation, with our own scripts for the force constants and sums", "known_error": "In our tests of r²SCAN on magnetic insulators, mostly with a U, the highest optical frequency at Γ, without any longitudinal shift, was typically 1% from the measured one and at worst 35% (17 crystals), and the entropy, which lacks the spins' part, up to 22% too low (4)."}, "notes": ["The force constants are from frozen waves at 8 distinct wavevectors, on a superlattice that is at least 11 Å across.", "The LO–TO splitting is from Born charges and ε∞ found by perturbation theory with PBEsol+U, on the crystal as relaxed in PBEsol+U, with a U of 3.32 eV on Co, so the longitudinal modes and the highest frequency are less sure than the rest.", "The sums over the modes are given whether or not the crystal survives to each temperature, and leave out anharmonicity, thermal expansion and the spins' part.", "An instability between the calculated wavevectors could be missed, as could a weak one to a uniform strain.", "The Debye temperature is that of a Debye spectrum with the same mean frequency, and can lie far from the usual one, which rests on the sound waves.", "The dispersion's lines are in the reciprocal axes of the conventional cell, and run from Γ up to the wave that doubles the primitive cell. A point with * is interpolated, which is least sure for the lowest branches, and can make a real mode imaginary. At ζ = 0 the longitudinal modes have their shift for that direction.", "Wavevectors q are in the reciprocal axes of the conventional cell.", "The remaining notes are on the crystal's structure and ground state.", "In our tests on oxides, the gap in r²SCAN with a U missed measured ones by 0.5 eV on average, and was about as often too wide as too narrow.", "r²SCAN+U can choose the wrong magnetic order, or give one to a crystal that really has none."], "structure": {"cell": {"a": 5.535, "b": 5.682, "c": 9.631, "beta": 124.93}, "sites": [["Ca", "2a", 0, 0.1965, 0], ["La", "2a", 0.4733, 0.2961, 0.4967], ["Co", "2a", 0.2339, 0.2513, 0.7484], ["Nb", "2a", 0.7329, 0.2464, 0.2465], ["O", "2a", 0.0649, 0.0468, 0.2926], ["O", "2a", 0.3978, 0.4435, 0.2018], ["O", "2a", 0.4852, 0.0361, 0.6982], ["O", "2a", 0.5884, 0.2768, 0.0056], ["O", "2a", 0.8895, 0.2168, 0.4907], ["O", "2a", 0.9784, 0.4652, 0.8007]], "relaxed_in": "r²SCAN+U (U = 2.3 eV on Co)", "starting_structure": "a calculated one from the Materials Project"}, "values": {"has_imaginary_modes": false, "highest_frequency_cm-1": 748, "optical_frequencies_at_gamma_cm-1": [82, 88, 103, 134, 135, 146, 146, 152, 158, 160, 162, 163, 168, 179, 192, 199, 207, 225, 225, 227, 231, 235, 241, 245, 256, 266, 278, 284, 288, 294, 303, 308, 325, 328, 335, 347, 358, 378, 391, 421, 425, 430, 430, 444, 477, 504, 516, 517, 517, 525, 538, 540, 549, 568, 662, 734, 748], "frequencies_at_zone_boundary_cm-1": {"q = (0, 0, 1/2)": [65, 65, 71, 71, 105, 105, 128, 128, 141, 141, 151, 151, 158, 158, 181, 181, 193, 193, 208, 208, 213, 213, 224, 224, 243, 243, 255, 255, 272, 272, 290, 290, 301, 301, 321, 321, 343, 343, 352, 352, 409, 409, 423, 423, 440, 440, 466, 466, 511, 511, 522, 522, 530, 530, 552, 552, 681, 681, 743, 743], "q = (1/2, 1/2, 0)": [69, 82, 84, 85, 94, 103, 123, 127, 131, 134, 142, 155, 163, 164, 171, 175, 192, 195, 202, 203, 215, 216, 218, 222, 243, 249, 252, 254, 265, 276, 297, 298, 308, 318, 326, 329, 346, 362, 372, 378, 386, 393, 394, 398, 445, 446, 463, 472, 501, 506, 534, 538, 540, 550, 557, 566, 671, 673, 735, 735], "q = (1/2, 1/2, 1/2)": [69, 69, 81, 81, 99, 99, 121, 121, 139, 139, 149, 149, 158, 158, 172, 172, 180, 180, 210, 210, 217, 217, 223, 223, 247, 247, 252, 252, 278, 278, 287, 287, 300, 300, 334, 334, 355, 355, 380, 380, 392, 392, 397, 397, 446, 446, 475, 475, 521, 521, 531, 531, 534, 534, 568, 568, 662, 662, 734, 734], "q = (1/2, 0, 0)": [69, 74, 81, 83, 93, 96, 124, 127, 133, 140, 140, 155, 158, 172, 185, 187, 191, 200, 206, 207, 213, 219, 220, 227, 232, 243, 253, 253, 257, 268, 283, 288, 300, 302, 309, 319, 337, 352, 356, 366, 380, 388, 409, 414, 434, 448, 470, 481, 482, 483, 508, 513, 548, 560, 560, 570, 690, 698, 742, 743], "q = (0, 1/2, 0)": [73, 77, 77, 86, 96, 107, 117, 133, 141, 146, 148, 151, 159, 165, 181, 184, 187, 192, 194, 206, 220, 220, 230, 233, 247, 250, 259, 260, 270, 274, 283, 284, 303, 309, 327, 331, 341, 348, 355, 363, 395, 399, 400, 408, 445, 449, 463, 463, 489, 499, 515, 521, 541, 550, 565, 568, 676, 696, 739, 740], "q = (0, 1/2, 1/2)": [74, 74, 79, 79, 87, 87, 122, 122, 137, 137, 156, 156, 175, 175, 184, 184, 197, 197, 212, 212, 217, 217, 233, 233, 242, 242, 260, 260, 267, 267, 287, 287, 293, 293, 331, 331, 335, 335, 361, 361, 391, 391, 415, 415, 437, 437, 474, 474, 478, 478, 497, 497, 558, 558, 567, 567, 696, 696, 741, 741], "q = (1/2, 0, 1/2)": [75, 75, 81, 81, 100, 100, 126, 126, 136, 136, 150, 150, 162, 162, 178, 178, 191, 191, 204, 204, 221, 221, 229, 229, 232, 232, 252, 252, 268, 268, 291, 291, 298, 298, 313, 313, 345, 345, 371, 371, 390, 390, 406, 406, 442, 442, 471, 471, 490, 490, 535, 535, 547, 547, 556, 556, 684, 684, 741, 741]}, "dispersion_cm-1": {"(ζ, 0, 0)": {"ζ = 0": [0, 0, 0, 82, 88, 103, 134, 135, 146, 149, 152, 160, 160, 162, 168, 174, 179, 192, 199, 207, 225, 226, 231, 231, 240, 245, 255, 266, 267, 278, 284, 291, 299, 304, 308, 326, 328, 346, 358, 378, 391, 419, 425, 428, 430, 444, 460, 477, 505, 517, 517, 519, 525, 538, 540, 568, 662, 678, 734, 748], "ζ = 1/4*": [57, 65, 74, 86, 101, 102, 125, 133, 139, 145, 148, 152, 156, 165, 168, 174, 184, 190, 198, 201, 208, 224, 226, 237, 248, 251, 253, 261, 261, 278, 287, 291, 295, 299, 313, 315, 339, 348, 359, 368, 394, 396, 413, 414, 445, 445, 474, 475, 485, 496, 509, 532, 541, 544, 551, 557, 679, 690, 736, 746], "ζ = 1/2": [69, 74, 81, 83, 93, 96, 124, 127, 133, 140, 140, 155, 158, 172, 185, 187, 191, 200, 206, 207, 213, 219, 220, 227, 232, 243, 253, 253, 257, 268, 283, 288, 300, 302, 309, 319, 337, 352, 356, 366, 380, 388, 409, 414, 434, 448, 470, 481, 482, 483, 508, 513, 548, 560, 560, 570, 690, 698, 742, 743]}, "(0, ζ, 0)": {"ζ = 0": [0, 0, 0, 82, 88, 103, 134, 135, 146, 146, 154, 158, 161, 163, 163, 170, 179, 196, 199, 215, 225, 226, 227, 232, 235, 241, 256, 266, 272, 280, 287, 288, 295, 303, 319, 325, 335, 347, 358, 375, 379, 421, 425, 428, 430, 438, 449, 479, 504, 516, 517, 518, 538, 539, 549, 567, 657, 677, 735, 748], "ζ = 1/4*": [45, 54, 73, 83, 95, 104, 128, 137, 143, 145, 150, 154, 156, 159, 172, 176, 183, 188, 202, 214, 217, 222, 228, 233, 242, 250, 257, 262, 273, 278, 285, 291, 301, 307, 321, 326, 337, 345, 355, 369, 388, 405, 412, 422, 439, 446, 456, 472, 496, 502, 515, 519, 540, 548, 560, 568, 666, 685, 736, 746], "ζ = 1/2": [73, 77, 77, 86, 96, 107, 117, 133, 141, 146, 148, 151, 159, 165, 181, 184, 187, 192, 194, 206, 220, 220, 230, 233, 247, 250, 259, 260, 270, 274, 283, 284, 303, 309, 327, 331, 341, 348, 355, 363, 395, 399, 400, 408, 445, 449, 463, 463, 489, 499, 515, 521, 541, 550, 565, 568, 676, 696, 739, 740]}, "(0, 0, ζ)": {"ζ = 0": [0, 0, 0, 82, 89, 103, 135, 138, 146, 152, 153, 160, 162, 162, 168, 175, 179, 192, 199, 207, 225, 226, 230, 231, 235, 245, 256, 266, 266, 278, 284, 294, 295, 304, 308, 328, 333, 345, 358, 378, 391, 417, 425, 427, 430, 442, 444, 477, 504, 516, 517, 519, 525, 540, 547, 568, 662, 677, 734, 748], "ζ = 1/4*": [36, 40, 66, 79, 86, 106, 127, 136, 137, 149, 151, 156, 159, 171, 178, 182, 184, 186, 198, 207, 219, 219, 227, 233, 238, 249, 251, 262, 266, 282, 286, 290, 294, 306, 313, 331, 332, 343, 355, 367, 400, 414, 423, 427, 432, 443, 453, 474, 506, 515, 519, 522, 524, 537, 548, 562, 671, 680, 737, 747], "ζ = 1/2": [65, 65, 71, 71, 105, 105, 128, 128, 141, 141, 151, 151, 158, 158, 181, 181, 193, 193, 208, 208, 213, 213, 224, 224, 243, 243, 255, 255, 272, 272, 290, 290, 301, 301, 321, 321, 343, 343, 352, 352, 409, 409, 423, 423, 440, 440, 466, 466, 511, 511, 522, 522, 530, 530, 552, 552, 681, 681, 743, 743]}}, "density_of_states": {"bin_width_cm-1": 40, "percent_of_modes": [0, 4, 6, 10, 10, 10, 9, 8, 6, 5, 4, 6, 5, 6, 2, 0, 1, 2, 3]}, "mean_frequency_cm-1": 317, "mean_frequency_by_element_cm-1": {"Ca": 196, "La": 127, "Co": 206, "Nb": 255, "O": 397}, "debye_temperature_of_the_mean_frequency_K": 607, "widest_gap_cm-1": 85, "branch_groups": [{"branches": 56, "range_cm-1": [0, 572], "kinetic_energy_percent": {"O": 58, "Ca": 11, "Co": 11, "La": 11, "Nb": 10}}, {"branches": 2, "range_cm-1": [657, 698], "kinetic_energy_percent": {"O": 90}}, {"branches": 2, "range_cm-1": [734, 748], "kinetic_energy_percent": {"O": 99}}], "zero_point_energy_meV_per_atom": 58.9, "vibrational_free_energy_meV_per_atom": {"50 K": 59, "100 K": 57, "200 K": 47, "298 K": 29, "600 K": -64, "1000 K": -245}, "vibrational_entropy_J_per_K_mol_atoms": {"50 K": 1.3, "100 K": 5.3, "200 K": 14.1, "298 K": 21.4, "600 K": 36.8, "1000 K": 49.1}, "isochoric_heat_capacity_J_per_K_mol_atoms": {"50 K": 3.1, "100 K": 8.8, "200 K": 16.5, "298 K": 20.1, "600 K": 23.5, "1000 K": 24.4}, "isochoric_specific_heat_at_298_K_J_per_g_K": 0.471, "mean_on_site_force_constant_N_per_m": {"Ca": 106, "La": 186, "Co": 164, "Nb": 465, "O": 174}, "rms_displacement_along_one_axis_at_298_K_Å": {"Ca": 0.089, "La": 0.078, "Co": 0.069, "Nb": 0.062, "O": 0.085}, "rms_displacement_along_one_axis_at_0_K_Å": {"Ca": 0.05, "La": 0.035, "Co": 0.04, "Nb": 0.032, "O": 0.058}, "rms_displacement_by_axis_at_298_K_Å": {"Ca": {"a": 0.086, "b": 0.084, "c": 0.092}, "La": {"a": 0.079, "b": 0.078, "c": 0.076}, "Co": {"a": 0.069, "b": 0.069, "c": 0.066}, "Nb": {"a": 0.062, "b": 0.062, "c": 0.062}, "O": {"a": 0.084, "b": 0.086, "c": 0.085}}}, "ground_state": {"method": "r²SCAN+U", "program": "dft", "energy_above_hull_meV_per_atom": 0, "magnetic_order": "antiferromagnetic"}, "notes_on_the_results": {"notes": ["The optical frequencies at Γ are without the shift of the longitudinal modes, which takes none above the highest.", "The zone's boundary is listed only where a wave doubles the cell. The softest mode there has 45% of its kinetic energy on La, 22% on Nb and 18% on O, and moves the atoms mostly along a.", "The forces are those of its calculated antiferromagnetic order at 0 K."]}, "run_times": {"this_property": ["r²SCAN+U single point, 271 runs (spin-polarised): from 24 s (40 atoms, 32 k-points) to 6.7 min (80 atoms, 16 k-points) on 16 vCPUs, summing to 9.3 h.", "PBEsol+U single point, 2 runs (40 atoms, spin-polarised): 70 s (16 k-points) and 2.2 min (80 k-points) on 4 vCPUs (Intel Xeon).", "PBEsol+U single point (40 atoms, 16 k-points, spin-polarised): 9 s on 16 vCPUs (AMD EPYC).", "PBEsol+U search for the lowest filling of the orbitals (40 atoms, 9 k-points, spin-polarised, light settings): 21 min on 4 vCPUs (AMD EPYC 7R43).", "PBEsol+U relaxation (40 atoms, 16 k-points, spin-polarised, 6 steps): 6 s on one H100 GPU.", "PBEsol+U single point with band energies (40 atoms, 80 k-points, bands at 62 k-points, spin-polarised): 7 s on one H100 GPU.", "PBEsol+U single point with band energies (40 atoms, 80 k-points, bands at 44 k-points, spin-polarised): 3.0 min on 16 vCPUs (Intel Xeon).", "PBEsol+U DFPT permittivity and Born charges with their ground state (40 atoms, 32 k-points, 128-point k-mesh for the field's response in a reduced basis, spin-polarised): 13 min on 32 vCPUs (Intel Xeon).", "phonopy, phonon spectrum and thermal properties from given force constants (20 atoms): 8 s on 4 vCPUs (AMD EPYC).", "phonopy, phonon density of states from given force constants (20 atoms): 3 s on 4 vCPUs (AMD EPYC).", "phonopy, phonon dispersion from given force constants (20 atoms): 3 s on 4 vCPUs (AMD EPYC).", "Together these used 158 vCPU-hours and 12 s of an H100."]}}